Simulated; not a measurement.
{"formula": "La2CoSn2", "space_group": "C2/m", "property": "altermagnetism and spin splitting", "method": {"name": "r²SCAN", "program": "dft", "known_error": "Its classing of a given order agreed with a second analysis for all 137 antiferromagnets in our tests, so it is as sure as the calculated order and structure."}, "notes": ["These values belong to the calculated collinear order, which may well not be the real one, and another order would have others.", "The values leave out spin–orbit coupling.", "The remaining notes are on the crystal's structure and ground state.", "r²SCAN puts the magnetic metals Cr, Fe and Co too low in energy beside many of their compounds, so one that has been made can seem unstable, most of all where that element is among its competing phases.", "r²SCAN can give a metal moments that are too large, or that the real one lacks, and can choose the wrong order."], "caution": "The crystal's structure or ground state is in some doubt; see the notes after the results.", "values": {"is_altermagnet": false, "largest_spin_moment_within_a_sphere_μB": 1.73}, "structure": {"cell": {"a": 11.62, "b": 4.672, "c": 11.804, "beta": 120.94}, "sites": [["La", "4i", 0.0843, 0, 0.3898], ["La", "4i", 0.3198, 0, 0.8418], ["Co", "4i", 0.4129, 0, 0.1759], ["Sn", "4i", 0.0849, 0, 0.9336], ["Sn", "4i", 0.3697, 0, 0.3761]], "relaxed_in": "r²SCAN", "starting_structure": "a guess, made by putting other elements into a known structure and scaling its cell"}, "ground_state": {"method": "r²SCAN", "program": "dft", "energy_above_hull_meV_per_atom": 123, "magnetic_order": "antiferromagnetic"}, "notes_on_the_results": {"notes": ["In the calculated order, spins are parallel out to 6.26 Å, and opposed in all of the Co–Co pairs at 6.84 Å and in none at 7.20 Å. The real crystal's pattern can be another.", "It isn't an altermagnet, since a translation takes one spin's atoms to the other's, which makes the two spins' bands the same at every k-point. None of the orders that were searched is one.", "The remaining notes are on the crystal's structure and ground state.", "The crystal's relaxation moved far from the starting structure."]}}